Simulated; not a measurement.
{"formula": "CsCrF4", "space_group": "P-62m", "property": "electronic permittivity and Born charges", "method": {"name": "HSE06 perturbation theory, with the ions held, on the structure from r²SCAN+U (U = 1 eV on Cr), in its magnetic order and averaged over that order's domains", "program": "dft", "known_error": "In our tests of HSE06 on 15 magnetic insulators, beside four in which it gave no value or didn't finish, the electronic permittivity was typically 6% from the measured one, and no crystal's mean error was much over 10%, except in two compounds of Eu, whose values were 20 and 51% too high."}, "notes": ["The indices and the reflectance, at normal incidence, hold well below the gap and above the vibrations, and the polarisability is by Clausius and Mossotti's relation. A single permittivity is a mean over directions, and the single index and the reflectance follow from the mean electronic permittivity. The principal indices are listed lowest first, and the birefringence is their spread.", "Tensors have x along a and y in the plane of a and b, and a Born tensor is that of the atom at its site's listed position, with a row for each direction of the field. An element's sites are numbered in the structure's order.", "The structure's stability wasn't tested in HSE06.", "The remaining notes are on the crystal's structure and ground state.", "In our tests on five chlorides and bromides, the gap in r²SCAN with a U was up to 1.5 eV too narrow. We have tested no fluoride, whose gap may be several eV too narrow.", "r²SCAN+U can choose the wrong magnetic order, or give one to a crystal that really has none."], "caution": "The crystal's structure or ground state is in some doubt; see the notes after the results.", "structure": {"cell": {"a": 9.609, "c": 3.881}, "sites": [["Cs", "3f", 0.4272, 0, 0], ["Cr", "3g", 0.7746, 0, 0.5], ["F", "3f", 0.7785, 0, 0], ["F", "3g", 0.1676, 0, 0.5], ["F", "6k", 0.1613, 0.7219, 0.5]], "relaxed_in": "r²SCAN+U (U = 1 eV on Cr)", "starting_structure": "a measured one from the Crystallography Open Database"}, "values": {"electronic_permittivity": 2.26, "refractive_index": 1.5, "principal_refractive_indices": [1.499, 1.499, 1.512], "birefringence": 0.013, "reflectance_below_the_gap": 0.04, "electronic_polarisability_Å3_per_formula_unit": 7.31, "electronic_permittivity_tensor": [[2.25, 0, 0], [0, 2.25, 0], [0, 0, 2.29]], "born_charges_e": [{"site": "Cs", "mean": 1.34, "tensor": [[1.57, 0, 0], [0, 1.12, 0], [0, 0, 1.33]]}, {"site": "Cr", "mean": 3.23, "tensor": [[3.18, 0, 0], [0, 3.1, 0], [0, 0, 3.4]]}, {"site": "F1", "mean": -1.2, "tensor": [[-0.58, 0, 0], [0, -0.59, 0], [0, 0, -2.42]]}, {"site": "F2", "mean": -1.19, "tensor": [[-0.74, 0, 0], [0, -2.16, 0], [0, 0, -0.65]]}, {"site": "F3", "mean": -1.09, "tensor": [[-1.46, 0.15, 0], [0.17, -0.99, 0], [0, 0, -0.83]]}]}, "ground_state": {"method": "r²SCAN+U", "program": "dft", "energy_above_hull_meV_per_atom": 0, "magnetic_order": "antiferromagnetic"}, "notes_on_the_results": {"notes": ["The remaining notes are on the crystal's structure and ground state.", "In its magnetic order, a distortion shifts atoms by up to 0.01 Å, which is averaged out in the structure that is given."]}, "run_times": {"this_property": ["HSE06 single point (36 atoms, 6 k-points, spin-polarised): 59 s on 16 vCPUs (AMD EPYC).", "HSE06 DFPT permittivity and Born charges with their ground state (36 atoms, 6 k-points, spin-polarised): 15 min on 32 vCPUs (Intel Xeon).", "Together these used 8.2 vCPU-hours."]}}